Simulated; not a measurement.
{"formula": "Bi3SbSe6", "space_group": "P2_1/m", "property": "point defect", "of": {"defect": "Bi vacancy", "site": ["Bi", "2e", 0.4246, 0.25, 0.8526]}, "method": {"name": "HSE06 supercell at one k-point, with the atoms held where r²SCAN+rVV10 left them after a search in PBEsol, and corrected for its size", "program": "VASP 6.6.1, with our DFT code for the band gap and the permittivities, and pydefect 0.10.1 for the correction", "known_error": "This sort of defect wasn't checked systematically, but donors' levels deeper than 0.1 eV were 0.3 eV from measured ones on average, and anion vacancies' 0.5 eV."}, "notes": ["Charges from +3 to −3 were calculated, in a supercell of 60 atoms whose images lie 12.2 Å apart. There, at one mean-value k-point, away from Γ, VASP relaxed 53 defect structures with PBEsol, and then, with r²SCAN+rVV10, the best at each charge that the defect held. A relaxation stops, often at its first step in the second functional, once it is predicted to gain under 4 meV more in the first or 8 meV in the second, and that gain is counted. One that runs out of steps may have up to 50 meV left. The size correction (after Kumagai and Oba) uses a static permittivity taken as 27 to 88 by axis. In our DFT code's perturbation theory with r²SCAN a polar vibration is too near zero in frequency to fix the permittivity, and that vibration is taken as real and very soft. Of three sites it is on the one that is lowest at a charge of −3, by 0.46 and 1.03 eV in PBEsol. Its other charges were started only there, and on another site its levels may differ.", "The remaining notes are on the crystal's structure and ground state.", "The ground state's band edges weren't searched for again with spin–orbit coupling, so its gap with that may be too wide. The ground state's two gaps alone don't show whether spin–orbit coupling has inverted the bands.", "Without spin–orbit coupling, the gap in r²SCAN+rVV10 of a compound of Pb, Bi or Po can be far wider than the real one, as it is in PbTe and Bi₂Te₃.", "With spin–orbit coupling a gap in r²SCAN+rVV10 is usually too narrow, unless the bands are inverted, so it needn't be nearer the real one than the gap without."], "caution": "Some of these results are doubtful; see the notes after them.", "values": {"host_band_gap_eV": 1.16, "stable_charges": [3, 1, -3], "transition_levels": [{"charges": "+3/+1", "above_valence_band_eV": 0.29, "below_conduction_band_eV": 0.87}, {"charges": "+1/-3", "above_valence_band_eV": 0.63, "below_conduction_band_eV": 0.53}]}, "structure": {"cell": {"a": 12.197, "b": 4.093, "c": 12.313, "beta": 107.94}, "sites": [["Bi", "2e", 0.0451, 0.25, 0.3364], ["Bi", "2e", 0.4246, 0.25, 0.8526], ["Bi", "2e", 0.6528, 0.25, 0.5692], ["Sb", "2e", 0.8157, 0.25, 0.0231], ["Se", "2e", 0.0349, 0.25, 0.8861], ["Se", "2e", 0.2344, 0.25, 0.2616], ["Se", "2e", 0.3906, 0.25, 0.0688], ["Se", "2e", 0.431, 0.25, 0.608], ["Se", "2e", 0.752, 0.25, 0.2088], ["Se", "2e", 0.8702, 0.25, 0.5069]], "relaxed_in": "r²SCAN+rVV10", "starting_structure": "a calculated one from the Alexandria database"}, "ground_state": {"method": "r²SCAN+rVV10", "program": "our DFT code", "energy_above_hull_meV_per_atom": 24, "magnetic_order": "none"}, "notes_on_the_results": {"notes": ["VASP then ran HSE06 on eight of the defect's structures and on the perfect cell, with the atoms held. Those are the states that were stable in r²SCAN or might become so, and the hybrid hasn't tested any other charge. The valence-band top is the perfect cell's highest level, moved by r²SCAN's step from its k-point to the true top, and the gap of 1.2 eV is HSE06's by our DFT code. These values leave out spin–orbit coupling, which narrows the ground state's gap by 0.25 eV.", "As the Fermi level rises through the gap, the defect's charge goes from +3 to +1, then −3. (+3/+1) lies 0.29 eV above the valence-band top and 0.87 eV below the conduction-band bottom. It takes more than one electron at once (negative U), and there the charge +2 lies 0.14 eV higher. (+1/−3) lies 0.63 eV above the valence-band top and 0.53 eV below the conduction-band bottom. It takes more than one electron at once (negative U), and there the charge 0 lies 0.53 eV higher by a hydrogen-like estimate, −1 lies 0.13 eV higher and −2 lies 0.47 eV higher.", "Counting from the valence-band top, the study from r²SCAN+rVV10's energies, in the same gap, has (+3/+1) at 0.23 eV; (+1/−3) at 0.54 eV.", "At a charge of −3, its 6 nearest Se (at first 2.82 to 3.04 Å away) move by up to 0.1 Å outwards and 0.2 Å inwards. At a charge of +1, one Se atom nearby moves 2.6 Å, into the empty site, and then has 3 Se at 2.41 to 2.81 Å, and 7 atoms have between them formed 3 Se–Se bonds of 2.41 to 2.81 Å and 2 Sb–Se bonds of 2.66 to 2.78 Å. At a charge of +3, one Se atom nearby moves 3.0 Å, into the empty site, and then has 3 Se at 2.36 to 2.44 Å, and 13 atoms have between them formed 3 Se–Se bonds of 2.36 to 2.44 Å and 5 Sb–Se bonds of 2.66 to 3.10 Å.", "At a charge of +3 at least one starting structure didn't settle, or rearranged the whole cell, and is left out. At the higher charges, the vacancy's holes can bond the anions around it in many ways. So further starting structures brought those anions together, or moved one towards the empty site. The most promising new structures, if any, were also relaxed in r²SCAN+rVV10, and count where it finds them clearly lower. A still lower one isn't ruled out. That near the valence-band top, and at so high a charge, (+3/+1) may not lie in the gap at all, given the error of the correction for the cell's size.", "At a charge of +1 and +3 it has in effect become Se on Bi's site beside a vacancy of Se. No barrier to that change was calculated, so a plain vacancy may persist, with other levels. Only the nearest neighbours are listed, so longer bonds may be left out."]}, "run_times": {"this_property": ["Our DFT code, r²SCAN single point (20 atoms, 18 k-points): 15 s on 4 vCPUs (AMD EPYC 9R14).", "Our DFT code, r²SCAN single point (20 atoms, 81 k-points): 10 s on 16 vCPUs (AMD EPYC).", "Our DFT code, r²SCAN single point with band energies, 3 runs (20 atoms, 18 k-points): from 15 s (bands at 51 k-points) to 32 s (bands at 48 k-points) on 16 vCPUs (AMD EPYC), summing to 68 s.", "Our DFT code, r²SCAN single point with band energies, 2 runs (20 atoms): 30 s (36 k-points, bands at 4 k-points) and 40 s (18 k-points, bands at 15 k-points) on 4 vCPUs.", "Our DFT code, HSE06 single point with band energies (20 atoms, 36 k-points, bands at 6 k-points): 1.7 h on 32 vCPUs (AMD EPYC).", "Our DFT code, r²SCAN DFPT Γ-point phonons, permittivity and Born charges with their ground state (20 atoms, 48 k-points, 144-point k-mesh for the density and further k-points of its own for the field's response): 13 min on 16 vCPUs (AMD EPYC).", "Our DFT code, r²SCAN DFPT Γ-point phonons with their ground state (20 atoms, 144 k-points): 9.8 min on 16 vCPUs (AMD EPYC).", "pydefect, finite-size charge corrections, 84 runs: 2 to 5 s each on 4 vCPUs, summing to 3.8 min.", "Its runs, timed or not, include those on the perfect crystal, and the semilocal search for the defect's structures."]}}